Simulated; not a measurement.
{"formula": "Zr5AgSb3", "space_group": "P6_3/mcm", "property": "electric field gradients and quadrupole couplings", "method": {"name": "r²SCAN", "program": "dft", "known_error": "In our tests on 74 crystals, 83 quadrupole couplings of various elements lay typically 10% from the measured ones, and within 25% four times in five, though small ones can be far off."}, "notes": ["The gradients are for atoms at rest. Vzz is the tensor's principal value of largest size. A coupling is the size of eQVzz/h, for the isotope's tabulated quadrupole moment Q (Stone, IAEA, INDC(NDS)-0833, 2021). A site's number counts its element's sites in the structure's order.", "Spin–orbit coupling is left out, which can move the gradients at and beside Sb. In our tests it moved some heavy elements' by next to nothing, and Bi's in Bi₂Se₃ by over half."], "caution": "Some of these results are doubtful; see the notes after them.", "structure": {"cell": {"a": 8.707, "c": 5.882}, "sites": [["Zr", "4d", "1/3", "2/3", 0], ["Zr", "6g", 0.2789, 0, 0.25], ["Ag", "2b", 0, 0, 0], ["Sb", "6g", 0.6201, 0, 0.25]], "relaxed_in": "r²SCAN", "starting_structure": "a calculated one from the Materials Project"}, "values": {"sites": {"Zr1": {"Vzz_1e21_V_per_m2": -1.65, "asymmetry": 0.0, "isotope": "91Zr", "quadrupole_coupling_size_MHz": 7.01, "highest_NQR_line_MHz": 2.1}, "Zr2": {"Vzz_1e21_V_per_m2": 2.23, "asymmetry": 0.84, "isotope": "91Zr", "quadrupole_coupling_size_MHz": 9.49, "highest_NQR_line_MHz": 2.57}, "Ag": {"Vzz_1e21_V_per_m2": -1.92, "asymmetry": 0.0}, "Sb": {"Vzz_1e21_V_per_m2": 3.12, "asymmetry": 0.27, "Vzz_axis": "along c", "isotope": "121Sb", "quadrupole_coupling_size_MHz": 41.0, "highest_NQR_line_MHz": 12.1}}}, "ground_state": {"method": "r²SCAN", "program": "dft", "energy_above_hull_meV_per_atom": 0, "magnetic_order": "none"}, "notes_on_the_results": {"notes": ["By Löwdin's projections, Sb's p orbital along the axis of Vzz holds 1.22 electrons, and the two across it 1.24 each on average. These counts move charge from anions to cations, so they compare only between sites with like neighbours, and to about 0.03 electron. In our tests an imbalance of under 0.2 electron followed the gradient poorly.", "At Zr1, Zr2 and Ag, a coarser mesh of k-points may change the gradient by up to a quarter, or by 0.04 × 10²¹ V/m² where it is small.", "Where the asymmetry is near 1, Vzz's sign and axis say little."]}, "run_times": {"this_property": ["r²SCAN single point with electric field gradients, 2 runs (18 atoms): 12 s (324 k-points) and 15 s (704 k-points) on 16 vCPUs (AMD EPYC).", "r²SCAN single point (18 atoms, 324 k-points): 20 s on 16 vCPUs (AMD EPYC).", "Together these used 13 vCPU-minutes."]}}